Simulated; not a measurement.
{"formula": "AcZnIO6", "space_group": "P312", "property": "band gap", "method": {"name": "HSE06, without phonons or spin–orbit coupling, but for the values that name the coupling", "program": "dft", "known_error": "In our tests on crystals other than halides to which it gave 4 to 6 eV, HSE06 missed 14 measured band gaps by 0.4 eV on average, nearly always too narrow, and 28 edges of absorption by as much, either way."}, "notes": ["HSE06's band edges were sought on its k-mesh, at points where the ground state's bands lie at or near their edges, and where its own levels pointed to a narrower gap. So a place that symmetry doesn't fix is usually taken from those bands, and is only rough.", "The change that spin–orbit coupling makes to the gap is from HSE06 made self-consistent with it.", "Coordinates of k are in the reciprocal axes of the conventional cell."], "values": {"band_gap_eV": 4.08, "gap_type": "indirect", "valence_top_at": "near k = (0.17, 0, 0)", "conduction_bottom_at": "Γ", "least_direct_gap_eV": 4.12, "least_direct_gap_at": "Γ", "band_gap_with_spin_orbit_eV": 4.02, "least_direct_gap_with_spin_orbit_eV": 4.08}, "structure": {"cell": {"a": 5.285, "c": 5.322}, "sites": [["Zn", "1a", 0, 0, 0], ["Ac", "1d", "1/3", "2/3", 0.5], ["I", "1e", "2/3", "1/3", 0], ["O", "6l", 0.3637, 0.0551, 0.7961]], "relaxed_in": "r²SCAN", "starting_structure": "a calculated one from the Alexandria database"}, "ground_state": {"method": "r²SCAN", "program": "dft", "energy_above_hull_meV_per_atom": 0, "band_gap_eV": 2.85, "band_gap_with_spin_orbit_eV": 2.8, "magnetic_order": "none"}, "notes_on_the_results": {"notes": ["At their nearest, the two edges' k-points lie 0.23 Å⁻¹ apart."]}, "run_times": {"this_property": ["HSE06 single point with band energies, 2 runs (9 atoms): 24 s (4×4×4 k-mesh, bands at 1 k-point) and 37 s (81 k-points, bands at 4 k-points) on 16 vCPUs (Intel Xeon).", "HSE06+SOC single point with band energies (9 atoms, 4×4×4 k-mesh, bands at 1 k-point): 3.8 min on 32 vCPUs (Intel Xeon).", "Together these used 2.3 vCPU-hours."]}}